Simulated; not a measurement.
{"formula": "Rb3CrF7", "space_group": "P4/mbm", "property": "lattice thermal conductivity", "of": {"temperature_K": 300}, "method": {"name": "harmonic phonons by finite displacements in r²SCAN+U", "program": "Our DFT code for the forces and phonopy 4.13 for the interpolation, with our own scripts for the force constants and sums", "known_error": "In our tests of r²SCAN, 11 of 136 crystals with a measured structure had an imaginary mode, and in 7 crystals whose lowest mode was at 20i to 73i cm⁻¹, VASP's lay within 9 cm⁻¹ of it."}, "notes": ["The remaining notes are on the crystal's structure and ground state.", "In our tests on five chlorides and bromides, the gap in r²SCAN with a U was up to 1.5 eV too narrow. We have tested no fluoride, whose gap may be several eV too narrow.", "r²SCAN+U can choose the wrong magnetic order, or give one to a crystal that really has none."], "caution": "Some of these results are doubtful; see the notes after them.", "structure": {"cell": {"a": 8.054, "c": 5.835}, "sites": [["Rb", "2a", 0, 0, 0], ["Rb", "4h", 0.1909, 0.6909, 0.5], ["Cr", "2d", 0, 0.5, 0], ["F", "2b", 0, 0, 0.5], ["F", "4g", 0.1632, 0.6632, 0], ["F", "8k", 0.3891, 0.8891, 0.2222]], "relaxed_in": "r²SCAN+U (U = 1 eV on Cr)", "starting_structure": "a measured one from the Crystallography Open Database"}, "values": {"conductivity_W_per_m_K": null}, "ground_state": {"method": "r²SCAN+U", "program": "our DFT code", "energy_above_hull_meV_per_atom": 2, "magnetic_order": "antiferromagnetic", "kind_of_order_is_decided_in_this_method": false}, "notes_on_the_results": {"notes": ["No conductivity was calculated, since the Boltzmann equation needs every phonon to be real.", "There are imaginary modes at 1 of the 6 wavevectors that were calculated. The lowest calculated mode is 21i cm⁻¹ at M. It has 56% of its kinetic energy on Rb and 44% on F, and moves the atoms mostly perpendicular to c. So the crystal would probably distort at 0 K, unless zero-point motion prevents it. Heat can make such a structure stable, which harmonic phonons can't show.", "The remaining notes are on the crystal's structure and ground state.", "The magnetic order is undecided, since the lowest states are too close to rank with confidence."]}, "run_times": {"this_property": ["Our DFT code, r²SCAN+U single point, 53 runs (spin-polarised): from 19 s (22 atoms, 64 k-points) to 2.5 min (44 atoms, 32 k-points) on 16 vCPUs (AMD EPYC), summing to 83 min.", "Our DFT code, PBEsol+U single point, 4 runs (22 atoms, spin-polarised): from 12 s (16 k-points, light settings) to 18 s (24 k-points) on 4 vCPUs (AMD EPYC), summing to 60 s.", "Our DFT code, PBEsol+U single point, 2 runs (22 atoms, spin-polarised): 16 s (128 k-points) and 16 s (175 k-points) on 16 vCPUs (AMD EPYC).", "Our DFT code, PBEsol+U search for the lowest filling of the orbitals, 2 runs (22 atoms, 8 k-points, spin-polarised, light settings): 9 to 89 s each on 4 vCPUs (AMD EPYC).", "Our DFT code, PBEsol+U relaxation (22 atoms, 48 k-points, spin-polarised, 5 steps): 15 s on 16 vCPUs (AMD EPYC).", "Our DFT code, PBEsol+U single point with band energies, 2 runs (22 atoms, 175 k-points, spin-polarised): 20 s (bands at 36 k-points) and 27 s (bands at 85 k-points) on 16 vCPUs (AMD EPYC).", "Our DFT code, PBEsol+U DFPT permittivity and Born charges with their ground state (22 atoms, 72 k-points, further k-points of its own for the field's response, spin-polarised): 3.3 min on 16 vCPUs (AMD EPYC).", "phonopy, phonon spectrum and thermal properties from given force constants (22 atoms): 4 s on 4 vCPUs (AMD EPYC).", "phonopy, phonon density of states from given force constants (22 atoms): 2 s on 4 vCPUs (AMD EPYC).", "Together these used 24 vCPU-hours."]}}